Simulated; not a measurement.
{"series": "Selective deposition: a molecule's loss from a layer of hexyne [3-hexyne] on each surface, by H₂O [water]", "what_changes": "the surface", "about": "These values are gathered from the members' own records, and the series may have further members that aren't given here. A pair of members is compared in the methods that have both. The methods disagree on it if two put it in opposite orders, each by more than any stated margin, and it's otherwise too close to tell if one is within that margin. Signs are counted likewise. A percentage is null where the mean size is within the margin. Agreement between methods doesn't show that they're right.", "quantities": [{"quantity": "the energy of the fastest reaction's top, from the reactants, in eV", "methods_and_checks": ["Each member is the first loss from one small, full layer, of a molecule from its better-held half (or of the nearest pairs, for a disulfide). A molecule's going back as it came is left out of the losses by heat. Which sorts were searched depends on what lies near those molecules, such as a proton of the face's, so a difference between members may be their packings' doing. A lower path, or another reaction altogether, may exist. Plane-wave PAW DFT on slabs in the DFT code. Learned potentials proposed the structures, r²SCAN+rVV10 converged them, and any other method is a single point on those. Energies have no zero-point terms. The fastest of the searched reactions is taken for each member, by transition-state theory at 250 °C and 10 Pa, so its sort can change along the series. No rate can exceed the gas's collisions with a site. A star marks what is bound to the surface, and an amorphous face is one small patch, whose sites may not be typical. A product can fall back until its by-product leaves, or until a further step uses it up, which is assumed to take a second. An H atom that splits off an arriving molecule on a metal is assumed not to return. This method's transition states missed our check against measurements: r²SCAN+rVV10 put 18 of 19, mostly of small molecules on silicon and metals, lower against the gas than experiments do, and was off by 0.38 eV on average (76% of their mean size, or 3.7 decades in a rate at 250 °C), and rev-vdW-DF2 by 0.30 eV (59%). A second check judged r²SCAN+rVV10's mean errors by pass marks that we fixed beforehand. Its measurements are mostly of small molecules, and its desorptions mostly of weakly bound ones, near 200 K. The 55 free-energy barriers to desorption from metals were 22% off, mostly too high, which passes, but is no better than guessing one value for all (rev-vdW-DF2 was 30% off, mostly too low, and misses). Without Au and Ag r²SCAN+rVV10's error is 32%, which would miss. The 31 on bare oxides and graphite were 18% off, which passes (rev-vdW-DF2 was 29% off, and misses). The 20 prefactors of desorption were 1.5 decades off, mostly too high, which only just passes, but is no better than guessing one value for all. The 16 free-energy barriers to a first reaction on metals were 26% off, mostly too low, which misses (rev-vdW-DF2 was 26% off, mostly too low, and misses). The 14 free-energy barriers to a layer's decomposition on metals were 51% off, mostly too high, which misses, and is no better than guessing one value for all (rev-vdW-DF2 was 50% off, and misses). The worst was four times too high, in a perfect layer that left its fragments no free site, and 3 more layers gave no value. The 10 chances that a precursor reacts at a collision were 4.2 decades off, too high in 8, which misses, and is no better than guessing one value for all (rev-vdW-DF2 was 4.0 decades off, too high in 8, and misses). About half of those references are our estimates from the dose that saturates a face, whereas the calculation is for its best site. The 12 chances that H₂ or CH₄ reacts at a collision with a metal were 1.6 decades off, too high in 12, which passes (rev-vdW-DF2 was 1.0 decades off, too high in 10, and passes). The 43 full layers' densities were 27% off, which misses. On metals the outcome was right for 42 of 43 molecules that react on heating, and 18 of 27 that leave whole, which misses. Another 5 of its slowest cases hadn't ended. No rate was checked for a precursor of Mo, Ru or Hf, on a native oxide, or for any precursor on a layer. These are calculated steps on ideal slabs, and no forecast of whether or where a film grows, even where the methods agree. A rule that we built on such steps called 22 of 50 published cases of selective deposition rightly (44%), where always saying “no selectivity” gets 25."], "members": [{"member": "Cu₂O(100) with 5.6 bridging OH per nm² (a model of copper's native oxide)", "note": "C₆H₁₁O* + H₂O → C₆H₁₂O + OH*. In r²SCAN+rVV10 its products lie 0.22 eV above that top, which can matter more to its rate. The C₆H₁₂O that leaves is the enol. The ketone wasn't searched, and may leave sooner.", "r²SCAN+rVV10": 0.27, "rev-vdW-DF2": 0.41, "optB88-vdW": 0.38, "HSE06-D3(BJ)": 0.43}, {"member": "amorphous HfO₂ with 6.7 OH per nm²", "note": "C₆H₁₁O* + H₂O → C₆H₁₂O + OH*. In r²SCAN+rVV10 its products lie 0.62 eV above that top, which can matter more to its rate. The C₆H₁₂O that leaves is the enol. The ketone wasn't searched, and may leave sooner. ", "rev-vdW-DF2": -0.09, "optB88-vdW": -0.1, "HSE06-D3(BJ)": 0.02, "ωB97M-V": -0.06}, {"member": "amorphous MoO₃ with 4.1 OH per nm² (a model of molybdenum's native oxide)", "note": "C₆H₁₁O* + H₂O → C₆H₁₂O + OH*. A stretch of its way has no located saddle, and a higher one may lie there. D3's coefficients for Mo switch near these structures, by a step of about 0.18 eV for each such atom, so HSE06-D3(BJ)'s values are less sure. The layer is crowded, in that its weakest molecule gains 0.3 eV less than a lone one in r²SCAN+rVV10. Any one molecule's loss can relieve that, so a fast loss may only thin the layer. The C₆H₁₂O that leaves is the enol. The ketone wasn't searched, and may leave sooner.", "r²SCAN+rVV10": 0.8, "optB88-vdW": 0.84, "HSE06-D3(BJ)": 1.05}, {"member": "amorphous TiO₂ with 4.1 OH per nm²", "note": "C₆H₁₁O* + H₂O → C₆H₁₂O + OH*. In r²SCAN+rVV10 its products lie 0.41 eV above that top, which can matter more to its rate. The layer is crowded, in that its weakest molecule gains 0.5 eV less than a lone one in r²SCAN+rVV10. Any one molecule's loss can relieve that, so a fast loss may only thin the layer. The C₆H₁₂O that leaves is the enol. The ketone wasn't searched, and may leave sooner. ", "r²SCAN+rVV10": 0.02, "rev-vdW-DF2": 0.17, "optB88-vdW": 0.14, "HSE06-D3(BJ)": 0.21, "ωB97M-V": 0.14}, {"member": "amorphous WO₃ with 4.1 OH per nm² (a model of tungsten's native oxide)", "note": "C₆H₁₁O* + H₂O → C₆H₁₂O + OH*. D3's coefficients for W switch near these structures, by a step of about 0.13 eV for each such atom, so HSE06-D3(BJ)'s values are less sure. The layer is crowded, in that its weakest molecule gains 0.4 eV less than a lone one in r²SCAN+rVV10. Any one molecule's loss can relieve that, so a fast loss may only thin the layer. The C₆H₁₂O that leaves is the enol. The ketone wasn't searched, and may leave sooner.", "r²SCAN+rVV10": 1.12, "rev-vdW-DF2": 1.12, "optB88-vdW": 1.1, "HSE06-D3(BJ)": 1.28}, {"member": "bare Co(0001)", "note": "C₆H₉* + H₂O → hexyne + OH*. A stretch of its way has no located saddle, and a higher one may lie there. Its cell is the wider one. The layer is crowded, in that its weakest molecule gains 1.4 eV less than a lone one in r²SCAN+rVV10. Any one molecule's loss can relieve that, so a fast loss may only thin the layer.", "rev-vdW-DF2": 0.8, "optB88-vdW": 0.77}, {"member": "bare Cu(111)", "note": "C₆H₉* + H₂O → hexyne + OH*. A stretch of its way has no located saddle, and a higher one may lie there. In r²SCAN+rVV10 its products lie 0.46 eV above that top, which can matter more to its rate. Its cell is the wider one. The layer is crowded, in that its weakest molecule gains 0.4 eV less than a lone one in r²SCAN+rVV10. Any one molecule's loss can relieve that, so a fast loss may only thin the layer.", "r²SCAN+rVV10": 0.21, "optB88-vdW": 0.29}, {"member": "bare Mo(110)", "note": "C₆H₉* + H₂O → hexyne + OH*. In r²SCAN+rVV10 its products lie 1.15 eV above that top, which can matter more to its rate. Its cell is the wider one. The layer is crowded, in that its weakest molecule gains 1.1 eV less than a lone one in r²SCAN+rVV10. Any one molecule's loss can relieve that, so a fast loss may only thin the layer. ", "r²SCAN+rVV10": -0.03, "rev-vdW-DF2": 0.06, "optB88-vdW": 0.03}, {"member": "bare Pt(111)", "note": "C₆H₉* + H₂O → hexyne + OH*. Its cell is the wider one. The layer is crowded, in that its weakest molecule gains 1.6 eV less than a lone one in r²SCAN+rVV10. Any one molecule's loss can relieve that, so a fast loss may only thin the layer.", "r²SCAN+rVV10": 1.43, "rev-vdW-DF2": 1.53, "optB88-vdW": 1.56}, {"member": "bare TiN(100)", "note": "C₆H₉* + H₂O → hexyne + OH*. In r²SCAN+rVV10 its products lie 0.36 eV above that top, which can matter more to its rate. Its cell is the wider one. The layer is crowded, in that its weakest molecule gains 0.4 eV less than a lone one in r²SCAN+rVV10. Any one molecule's loss can relieve that, so a fast loss may only thin the layer. ", "r²SCAN+rVV10": -0.57, "optB88-vdW": -0.49}, {"member": "bare W(110)", "note": "C₆H₉* + H₂O → hexyne + OH*. Its cell is the wider one. The layer is crowded, in that its weakest molecule gains 1.1 eV less than a lone one in r²SCAN+rVV10. Any one molecule's loss can relieve that, so a fast loss may only thin the layer. ", "rev-vdW-DF2": -0.11, "optB88-vdW": -0.09}, {"member": "bare cubic TaN(100), distorted", "note": "C₆H₉* + H₂O → hexyne + OH*. In r²SCAN+rVV10 its products lie 0.75 eV above that top, which can matter more to its rate. The layer is crowded, in that its weakest molecule gains 0.7 eV less than a lone one in r²SCAN+rVV10. Any one molecule's loss can relieve that, so a fast loss may only thin the layer. Our TaN(100) has only three planes, which may be too few. ", "rev-vdW-DF2": -0.39, "optB88-vdW": -0.39}, {"member": "hydroxylated monoclinic ZrO₂(-111), with 4.5 bridging OH per nm²", "note": "C₆H₁₁O* + H₂O → C₆H₁₂O + OH*. In r²SCAN+rVV10 its products lie 0.47 eV above that top, which can matter more to its rate. The C₆H₁₂O that leaves is the enol. The ketone wasn't searched, and may leave sooner. ", "r²SCAN+rVV10": 0.27, "rev-vdW-DF2": 0.37, "optB88-vdW": 0.32, "HSE06-D3(BJ)": 0.4, "ωB97M-V": 0.34}]}, {"quantity": "the fastest reaction's barrier from the bound molecule, in eV"}, {"quantity": "the fastest reaction's effective free-energy barrier G at 250 °C and 10 Pa, in eV, such that its rate for a site is (kT/h) exp(−G/kT)"}]}